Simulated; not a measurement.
{"layers_of": "acac", "formula": "C5H7O2", "series": "Only the coverage changes.", "abbreviations": {"acac": "acetylacetonate, C5H7O2"}, "face": "NiAl(110)", "about": "Part of a network of reactions for the thermal atomic layer deposition of NiAl on itself. The slab was cut from the crystal at rev-vdW-DF2's lattice (a = 2.881 Å), and is 6.2 Å thick, with its lowest 50% of atoms held and Al and Ni outermost. In rev-vdW-DF2 it had the lowest surface energy of 8 endings of 5 low-index faces that aren't polar, each in its smallest cell, at chemical potentials midway between those of the film's equilibria with its two neighbouring solids. In rev-vdW-DF2's tests of this slab with Cl, CO and an adatom, a finer k-mesh than the energies' moved an energy of adsorption by up to 0.02 eV (1.2%), a wider cell (where the site was the same) by 0.01 eV (1.1%), and more held layers by 0.04 eV (2.9%), where the percentages are of those energies' mean size.", "method": "Plane-wave PAW DFT in our DFT code. rev-vdW-DF2 made the structures and vibrations, from starts that learned potentials proposed, and r²SCAN+rVV10, optB88-vdW and RPBE are single points on those structures. optB88-vdW is close kin to rev-vdW-DF2, so their agreement shows little. RPBE has no dispersion, so it binds large fragments too weakly, to the slab and to each other. A star marks what is adsorbed. Energies are electronic, with no zero-point energy unless they say so. PET-MAD ran with D3 dispersion. The slab is Al56Ni56, with its lowest 56 atoms held, in a cell of 1.64 nm² by 27.5 Å, with a dipole correction. Its k-mesh is 2×2 shifted for structures and 3×3 for energies, which are extrapolated from a Gaussian smearing of 0.2 eV. Each energy had a search for lower electronic states. rev-vdW-DF2's also tested for a magnet, and the other methods have spin only where it found one. Each layer is the lowest that was found with every copy whole and touching the slab, and with no atom of the slab over about 1.8 Å from its site. It has to repeat with the cell, so an order that doesn't fit is missed. Copies may not come within bonding distance, of about 1.25 single bonds, except by metal, Si or B atoms, or as bare P. Nothing here tests a layer against breaking up, or against a compound of the film. The cell holds only a few copies, and some counts can't pack evenly in it. So where the binding jumps, and by how much, depends on the cell as well as on the ligand. ", "known_errors": ["Against 9 binding energies of H, O and small molecules on Ru, Rh and Ir, derived from measurements, the mean absolute error was 0.33 eV (29% of the mean size) in rev-vdW-DF2, 0.49 (43%) in r²SCAN+rVV10, 0.33 (29%) in optB88-vdW and 0.29 (25%) in RPBE. In rev-vdW-DF2, all of them were too strong. RPBE's error is mostly that of NH₃ and two alkanes, which it binds too weakly or not at all. In rev-vdW-DF2, 7 differences between them of over 0.2 eV (0.61 on average) were 25% off, and 100% had the right sign. So rev-vdW-DF2 missed our pass mark (0.2 eV and 25%, with differences under 50% off and 85% right in sign). Trends between faces are barely tested. No measured case had a halogen, a precursor or a large ligand, or was on Mo or a compound.", "Against the 7 densest layers seen in vacuum on Ru and Rh, the mean absolute error was 0.10 of a layer (17% of the mean size) in rev-vdW-DF2, 0.14 (23%) in r²SCAN+rVV10, 0.10 (17%) in optB88-vdW and 0.08 (14%) in RPBE. Ours end where one more molecule binds by under 30 kT, partly at assumed temperatures, and Cl's and Br's were 56% and 31% too dense in rev-vdW-DF2, though slow sticking may limit the measured ones. Against 2 measured falls of binding with coverage on Ru, the mean absolute error was 0.18 eV (41% of the mean size) in rev-vdW-DF2, 0.15 (34%) in r²SCAN+rVV10, 0.18 (40%) in optB88-vdW and 0.07 (16%) in RPBE. So rev-vdW-DF2 met our pass mark (20% in the layers, and 0.2 eV and 50% in the falls). No measured case was of a large ligand, or on Mo or a compound.", "For 42 random fragments and faces, a search twice as long from another seed differed by 0.010 eV a copy on average over 216 counts (4% of their mean change with coverage), and 0.24 at worst, where no atom of the slab had moved by over 0.8 Å. Where one had, it was 0.037 eV a copy on average over 69 counts (11% of their mean change with coverage), and 0.23 at worst.", "In 54 random cases with no spin in the narrower cells, VASP's r²SCAN+rVV10 gave the changes in a copy's mean energy with coverage within 0.011 eV of this program's on average (2.4% of their mean size), and 0.05 eV at worst."], "search": "At each count the learned potential PET-MAD began 64 to 96 relaxations, of ordered and random arrangements and of changes to the lowest. Another learned potential also ranked the lowest, with short anneals. DFT relaxed up to 5 of each count, and a lower one may exist.", "reaction": "5 CH4(g) + 2 H2O(g) → acac* + 8.5 H2(g)", "how_to_read": "A further copy's energy is the mean for those added since the row before. Structures have z from the clean slab's highest atom, and leave out H. Distances between copies leave out H.", "clean_face_in_rev-vdW-DF2": {"sides_Å": [[14.11, 0.0], [-4.7, 11.64]], "repeats_of_its_smallest_cell": 14, "work_function_eV": 4.87, "highest_atoms_Å": "Al 7.06 7.49 -2.12; Al 9.41 4.16 -2.12; Al 11.76 0.83 -2.12; Al 4.70 5.82 -2.12; Al 7.06 2.50 -2.12; Al 4.70 10.81 -2.12; Al 0.00 7.49 -2.12; Al 2.35 4.16 -2.13; Al 4.70 0.83 -2.12; Al 2.35 9.15 -2.12; Al 11.76 5.82 -2.13; Al 0.00 2.50 -2.12; Al -2.35 10.81 -2.12; Al 9.41 9.15 -2.12; Ni 7.05 9.98 -2.16; Ni 9.41 6.65 -2.16; Ni 11.76 3.33 -2.16; Ni 4.70 8.32 -2.16; Ni 7.05 4.99 -2.16; Ni 9.41 1.67 -2.16; Ni 0.00 9.98 -2.16; Ni 2.35 6.65 -2.15; Ni 4.70 3.33 -2.16; Ni 7.05 0.00 -2.16; Ni -2.35 8.32 -2.16; Ni 0.00 4.99 -2.16; Ni 2.35 1.66 -2.16; Ni 14.11 0.00 -2.16; Al 5.88 9.15 0.00; Al 8.23 5.82 0.00; Al 10.58 2.50 0.00; Al 3.53 7.49 0.00; Al 5.88 4.16 0.00; Al 8.23 0.83 0.00; Al -1.18 9.15 0.00; Al 1.17 5.82 0.00; Al 3.53 2.50 0.00; Al 1.17 10.81 0.00; Al 10.58 7.49 0.00; Al -1.18 4.16 0.00; Al 1.17 0.83 0.00; Al 8.23 10.81 0.00; Ni 8.23 8.32 -0.20; Ni 10.58 4.99 -0.20; Ni 12.93 1.66 -0.20; Ni 5.88 6.65 -0.20; Ni 8.23 3.33 -0.20; Ni 10.58 0.00 -0.20; Ni 1.18 8.32 -0.20; Ni 3.52 4.99 -0.20; Ni 5.88 1.67 -0.20; Ni 3.53 9.98 -0.20; Ni -1.18 6.66 -0.20; Ni 1.17 3.33 -0.20; Ni 3.53 0.00 -0.20; Ni -3.53 9.98 -0.20"}, "layers": [{"copies": 1, "per_nm²": 0.6, "each_further_copy_eV": {"rev-vdW-DF2": 4.01, "r²SCAN+rVV10": 4.47, "optB88-vdW": 3.79, "RPBE": 6.69, "range": "2.90 eV, 61% of their mean size (0.68 eV without RPBE)", "signs": "agree"}, "in_rev-vdW-DF2": {"copies_by_their_bonds": {"C to 1 Ni (×3); O to 2 Al (×2)": 1}, "bonds_to_the_slab_Å": {"C–Ni": "1.97 to 2.32", "O–Al": "1.90 to 1.99"}, "mean_bader_charge_e": -2.07, "work_function_eV": 4.34, "largest_move_of_a_slab_atom_Å": 0.4, "structure_Å": "C -4.34 4.53 2.84; C -3.72 5.39 1.76; O -4.55 6.48 1.38; C -2.30 5.64 1.83; C -1.53 6.87 1.71; C -0.55 7.15 2.83; O -2.28 8.04 1.36"}}, {"copies": 2, "per_nm²": 1.2, "each_further_copy_eV": {"rev-vdW-DF2": 3.96, "r²SCAN+rVV10": 4.69, "optB88-vdW": 3.5, "RPBE": 5.12, "range": "1.62 eV, 38% of their mean size (1.19 eV without RPBE)", "signs": "agree"}, "mean_of_all_copies_eV": {"rev-vdW-DF2": 3.98, "r²SCAN+rVV10": 4.58, "optB88-vdW": 3.65, "RPBE": 5.9}, "in_rev-vdW-DF2": {"copies_by_their_bonds": {"O to 1 Al (×2)": 2}, "bonds_to_the_slab_Å": {"O–Al": "1.82 to 1.84"}, "to_the_nearest_other_copy_Å": "3.41", "mean_bader_charge_e": -0.99, "work_function_eV": 3.7, "largest_move_of_a_slab_atom_Å": 0.18, "structure_Å": "C 3.66 4.16 3.67; C 2.93 3.01 3.04; O 3.50 2.49 2.02; C 1.70 2.58 3.56; C 0.89 1.55 3.05; C -0.43 1.25 3.69; O 1.19 0.84 2.02; C -2.81 9.57 3.73; C -1.51 9.93 3.06; O -1.23 9.25 2.00; C -0.70 10.94 3.58; C 0.53 11.37 3.05; C 1.29 12.48 3.72; O 1.07 10.88 2.00"}}, {"copies": 3, "per_nm²": 1.8, "each_further_copy_eV": {"rev-vdW-DF2": 3.91, "r²SCAN+rVV10": 4.55, "optB88-vdW": 3.51, "RPBE": 6.12, "range": "2.61 eV, 58% of their mean size (1.04 eV without RPBE)", "signs": "agree"}, "mean_of_all_copies_eV": {"rev-vdW-DF2": 3.96, "r²SCAN+rVV10": 4.57, "optB88-vdW": 3.6, "RPBE": 5.97}, "in_rev-vdW-DF2": {"copies_by_their_bonds": {"O to 1 Al (×2)": 3}, "bonds_to_the_slab_Å": {"O–Al": "1.84 to 1.85"}, "to_the_nearest_other_copy_Å": "3.42 to 3.43", "mean_bader_charge_e": -1.0, "work_function_eV": 3.4, "largest_move_of_a_slab_atom_Å": 0.21, "structure_Å": "C 3.66 4.21 3.67; C 2.93 3.07 3.04; O 3.49 2.54 2.01; C 1.70 2.64 3.56; C 0.89 1.60 3.05; C -0.44 1.31 3.69; O 1.20 0.88 2.04; C -0.48 6.26 3.64; C 0.84 6.60 3.03; O 1.18 5.89 2.01; C 1.63 7.63 3.55; C 2.87 8.06 3.06; C 3.59 9.20 3.72; O 3.46 7.55 2.04; C -2.81 9.60 3.68; C -1.50 9.91 3.04; O -1.19 9.20 2.01; C -0.69 10.94 3.55; C 0.54 11.37 3.04; C 1.27 12.51 3.67; O 1.12 10.84 2.01"}}, {"copies": 4, "per_nm²": 2.4, "each_further_copy_eV": {"rev-vdW-DF2": 3.95, "r²SCAN+rVV10": 4.61, "optB88-vdW": 3.56, "RPBE": 5.99, "range": "2.43 eV, 54% of their mean size (1.05 eV without RPBE)", "signs": "agree"}, "mean_of_all_copies_eV": {"rev-vdW-DF2": 3.96, "r²SCAN+rVV10": 4.58, "optB88-vdW": 3.59, "RPBE": 5.98}, "in_rev-vdW-DF2": {"copies_by_their_bonds": {"O to 1 Al (×2)": 4}, "bonds_to_the_slab_Å": {"O–Al": "1.85 to 1.86"}, "to_the_nearest_other_copy_Å": "3.30 to 3.31", "mean_bader_charge_e": -1.01, "work_function_eV": 3.18, "largest_move_of_a_slab_atom_Å": 0.23, "structure_Å": "C 8.21 12.52 3.70; C 7.48 11.37 3.05; O 8.09 10.82 2.06; C 6.23 10.96 3.54; C 5.45 9.91 3.05; C 4.11 9.61 3.67; O 5.78 9.16 2.06; C 1.14 12.52 3.70; C 0.42 11.37 3.05; O 1.02 10.82 2.06; C -0.84 10.96 3.54; C -1.62 9.91 3.05; C -2.95 9.60 3.67; O -1.28 9.16 2.06; C 6.00 5.93 3.71; C 5.28 4.77 3.07; O 5.89 4.23 2.08; C 4.02 4.37 3.55; C 3.23 3.34 3.03; C 1.88 3.04 3.61; O 3.58 2.60 2.03; C 13.02 5.93 3.70; C 12.32 4.77 3.07; O 12.93 4.22 2.08; C 11.06 4.35 3.55; C 10.28 3.31 3.03; C 8.94 3.00 3.62; O 10.62 2.58 2.03"}}, {"copies": 5, "per_nm²": 3.0, "each_further_copy_eV": {"rev-vdW-DF2": 4.49, "r²SCAN+rVV10": 5.11, "optB88-vdW": 4.02, "RPBE": 7.22, "range": "3.20 eV, 61% of their mean size (1.09 eV without RPBE)", "signs": "agree"}, "mean_of_all_copies_eV": {"rev-vdW-DF2": 4.06, "r²SCAN+rVV10": 4.69, "optB88-vdW": 3.68, "RPBE": 6.23}, "in_rev-vdW-DF2": {"copies_by_their_bonds": {"O to 1 Al (×2)": 5}, "bonds_to_the_slab_Å": {"O–Al": "1.83 to 1.90"}, "to_the_nearest_other_copy_Å": "3.18 to 3.34", "mean_bader_charge_e": -1.02, "work_function_eV": 2.95, "largest_move_of_a_slab_atom_Å": 0.38, "structure_Å": "C -2.91 4.30 3.90; C -1.69 4.73 3.13; O -1.40 4.01 2.11; C -1.04 5.91 3.50; C 0.03 6.51 2.83; C 0.29 7.97 3.09; O 0.76 5.87 1.98; C 8.35 2.43 3.51; C 7.54 1.29 2.98; O 8.04 0.66 1.98; C 6.31 0.97 3.56; C 5.40 0.00 3.10; C 4.13 -0.24 3.86; O 5.56 -0.72 2.05; C 6.62 6.17 3.72; C 7.91 6.56 3.06; O 8.25 5.85 2.04; C 8.66 7.64 3.56; C 9.90 8.09 3.07; C 10.56 9.27 3.70; O 10.53 7.56 2.09; C 6.02 10.90 3.40; C 5.32 9.65 2.98; O 5.75 9.09 1.90; C 4.31 9.07 3.75; C 3.63 7.88 3.44; C 2.98 7.14 4.58; O 3.57 7.34 2.28; C -0.46 1.36 3.90; C 0.81 1.60 3.13; O 0.97 0.86 2.10; C 1.71 2.58 3.57; C 2.94 2.88 2.97; C 3.83 3.95 3.53; O 3.37 2.28 1.92"}}, {"copies": 6, "per_nm²": 3.7, "each_further_copy_eV": {"rev-vdW-DF2": 5.83, "r²SCAN+rVV10": 6.32, "optB88-vdW": 5.44, "RPBE": 9.58, "range": "4.14 eV, 61% of their mean size (0.88 eV without RPBE)", "signs": "agree"}, "mean_of_all_copies_eV": {"rev-vdW-DF2": 4.36, "r²SCAN+rVV10": 4.96, "optB88-vdW": 3.97, "RPBE": 6.79}, "in_rev-vdW-DF2": {"copies_by_their_bonds": {"O to 1 Al (×2)": 5, "O to 1 Al and 1 Ni; O to 2 Al": 1}, "bonds_to_the_slab_Å": {"O–Al": "1.82 to 2.04", "O–Ni": "2.09"}, "to_the_nearest_other_copy_Å": "2.89 to 3.11", "mean_bader_charge_e": -1.09, "work_function_eV": 2.66, "largest_move_of_a_slab_atom_Å": 0.59, "structure_Å": "C 12.28 2.49 3.23; C 10.94 1.91 2.91; O 10.47 2.12 1.73; C 10.18 1.22 3.84; C 8.87 0.74 3.63; C 8.15 0.27 4.88; O 8.22 0.70 2.52; C -4.51 7.83 4.55; C -3.49 8.20 3.49; O -3.69 7.74 2.31; C -2.44 9.04 3.90; C -1.42 9.53 3.08; C -0.55 10.67 3.50; O -1.23 9.05 1.91; C 9.87 4.82 3.22; C 8.43 4.75 2.86; O 8.00 5.55 1.94; C 7.61 3.82 3.51; C 6.36 3.36 3.07; C 5.68 2.26 3.83; O 5.78 3.75 2.00; C -0.71 5.92 3.79; C 0.47 6.38 2.97; O 0.67 5.71 1.89; C 1.24 7.45 3.42; C 2.40 7.96 2.83; C 2.97 9.23 3.34; O 3.00 7.39 1.84; C 1.00 0.51 4.92; C 1.35 1.22 3.63; O 1.29 0.57 2.52; C 1.77 2.55 3.77; C 2.62 3.20 2.88; C 3.12 4.55 3.22; O 3.08 2.59 1.85; C 8.20 10.78 3.40; C 7.27 9.90 2.69; O 7.24 10.00 1.38; C 6.57 8.90 3.35; C 5.98 7.82 2.70; C 5.53 6.63 3.47; O 5.82 7.82 1.40"}}, {"copies": 7, "per_nm²": 4.3, "each_further_copy_eV": {"rev-vdW-DF2": 5.84, "r²SCAN+rVV10": 6.14, "optB88-vdW": 5.56, "RPBE": 8.25, "range": "2.69 eV, 42% of their mean size (0.58 eV without RPBE)", "signs": "agree"}, "mean_of_all_copies_eV": {"rev-vdW-DF2": 4.57, "r²SCAN+rVV10": 5.13, "optB88-vdW": 4.2, "RPBE": 6.99}, "in_rev-vdW-DF2": {"copies_by_their_bonds": {"O to 1 Al (×2)": 5, "O to 1 Al": 2}, "bonds_to_the_slab_Å": {"O–Al": "1.85 to 1.89"}, "to_the_nearest_other_copy_Å": "2.81 to 2.98", "mean_bader_charge_e": -1.01, "work_function_eV": 3.18, "largest_move_of_a_slab_atom_Å": 0.63, "structure_Å": "C 3.12 12.77 4.30; C 3.79 12.05 3.16; O 3.46 12.43 1.97; C 4.66 10.99 3.47; C 5.38 10.14 2.64; C 6.38 9.19 3.21; O 5.24 10.13 1.34; C 3.52 7.84 4.30; C 4.09 7.03 3.17; O 3.78 7.43 1.98; C 4.83 5.88 3.50; C 5.35 4.92 2.63; C 6.09 3.73 3.13; O 5.24 5.04 1.34; C -1.74 9.01 4.34; C -1.03 8.35 3.18; O -1.26 8.83 2.01; C -0.14 7.31 3.50; C 0.61 6.51 2.64; C 1.53 5.45 3.13; O 0.52 6.66 1.35; C 3.15 2.63 4.28; C 3.71 1.80 3.16; O 3.53 2.26 1.97; C 4.39 0.62 3.50; C 5.11 -0.24 2.67; C 5.93 -1.36 3.20; O 5.12 -0.06 1.37; C -1.30 4.48 4.36; C -0.87 3.62 3.19; O -1.07 4.10 2.01; C -0.24 2.41 3.50; C 0.33 1.46 2.66; C 0.86 0.17 3.18; O 0.44 1.66 1.37; C 7.30 6.35 7.01; C 7.72 5.82 5.64; O 7.53 4.63 5.38; C 8.35 6.80 4.78; C 8.63 6.84 3.42; C 9.50 7.97 2.97; O 8.20 6.01 2.50; C 11.71 0.42 6.39; C 11.63 0.75 4.90; O 12.25 0.02 4.10; C 10.87 1.91 4.55; C 10.61 2.47 3.30; C 9.86 3.76 3.25; O 10.94 1.95 2.15"}}, {"copies": 8, "per_nm²": 4.9, "mean_of_all_copies_eV": {"rev-vdW-DF2": 5.06, "r²SCAN+rVV10": 5.68, "optB88-vdW": 4.69, "RPBE": 7.59}, "in_rev-vdW-DF2": {"copies_by_their_bonds": {"O to 1 Al": 4, "C to 1 Ni (×2); O to 1 Al; O to 2 Al": 2, "O to 1 Al; O to 1 Al and 1 Ni": 2}, "bonds_to_the_slab_Å": {"C–Ni": "1.96 to 2.10", "O–Al": "1.83 to 1.91", "O–Ni": "2.15"}, "to_the_nearest_other_copy_Å": "2.71 to 2.92", "mean_bader_charge_e": -1.11, "work_function_eV": 3.52, "largest_move_of_a_slab_atom_Å": 1.08, "structure_Å": "C 8.42 7.26 2.99; C 9.84 6.91 3.28; O 10.69 7.01 2.29; C 10.16 6.56 4.59; C 11.43 6.34 5.22; C 11.38 5.94 6.69; O 12.55 6.48 4.68; C 1.37 7.25 3.02; C 2.80 6.91 3.30; O 3.64 7.03 2.30; C 3.13 6.56 4.60; C 4.40 6.33 5.22; C 4.36 5.92 6.69; O 5.51 6.48 4.67; C -0.97 12.09 2.87; C -1.57 11.70 1.54; O -2.23 12.89 1.01; C -2.71 10.70 1.76; C -2.19 9.58 2.51; C -2.63 9.37 3.91; O -1.23 8.87 2.05; C 6.08 12.12 2.91; C 5.45 11.72 1.60; O 4.78 12.91 1.07; C 4.33 10.70 1.83; C 4.87 9.59 2.58; C 4.44 9.39 3.98; O 5.83 8.88 2.10; C 4.50 3.21 4.16; C 3.60 3.46 2.99; O 4.08 3.29 1.79; C 2.30 3.85 3.27; C 1.36 4.35 2.40; C -0.05 4.53 2.82; O 1.68 4.67 1.15; C 11.57 3.23 4.18; C 10.66 3.46 3.00; O 11.14 3.29 1.80; C 9.35 3.84 3.28; C 8.41 4.34 2.41; C 7.00 4.51 2.83; O 8.74 4.67 1.17; C -1.75 -2.09 4.82; C -1.00 -1.01 4.07; O -0.89 -1.09 2.77; C -0.47 -0.02 4.88; C 0.25 1.16 4.51; C 0.73 2.02 5.68; O 0.47 1.51 3.34; C 5.28 -2.11 4.86; C 6.04 -1.03 4.13; O 6.19 -1.13 2.83; C 6.55 -0.03 4.94; C 7.28 1.14 4.57; C 7.76 2.01 5.73; O 7.52 1.48 3.40"}}], "denser_layers": "The search stopped once further copies bound over 3.5 eV more weakly than a lone one on PET-MAD. ", "lower_structures": ["In rev-vdW-DF2, with 8 in the cell, a start in which one of the slab's atoms left its site ended 2.26 eV a cell lower, so that layer is at best metastable."], "whether_the_methods_agree_on_further_copies": {"margin_eV": 0.05, "on_each_member's_sign": {"agree": 7, "disagree": 0}, "on_each_pair's_order": {"agree": 14, "disagree": 7}}, "doubts": ["Some of these results are doubtful; see the notes after them."], "notes_on_the_results": {"doubts": ["With 8 in the cell, atoms of the slab move by up to 1.1 Å, which the listed structures don't show. So those energies include a lifting of atoms or a rebuilding of the face, which wasn't searched for itself. They can lie several eV a cell above the lowest, so no further copy's energy is listed between such a row and the next."]}, "run_times": ["a search for a fragment's layers with the learned potential PET-MAD (224 atoms): 5,037 s on 16 vCPUs (AMD EPYC).", "anneals by molecular dynamics, and relaxations with a learned potential, and not DFT, 8 runs (126 to 224 atoms): 86 to 148 s each on one shared H100.", "relaxations with a learned potential, and not DFT, 8 runs (126 to 224 atoms): 2 to 10 s each on one shared H100.", "rev-vdW-DF2 relaxation of a slab in our DFT code, 33 runs (112 to 224 atoms): 39 to 1,080 s each on 16 vCPUs (AMD EPYC).", "rev-vdW-DF2 single point on a slab in our DFT code, with a search for lower electronic states, 8 runs (112 to 196 atoms): 33 to 622 s each on 16 vCPUs (AMD EPYC).", "r²SCAN+rVV10 single point on a slab in our DFT code, with a search for lower electronic states, 7 runs (112 to 196 atoms): 213 to 372 s each on 16 vCPUs (AMD EPYC).", "optB88-vdW single point on a slab in our DFT code, with a search for lower electronic states, 7 runs (112 to 196 atoms): 73 to 132 s each on 16 vCPUs (AMD EPYC).", "RPBE single point on a slab in our DFT code, with a search for lower electronic states, 7 runs (112 to 196 atoms): 48 to 109 s each on 16 vCPUs (AMD EPYC).", "rev-vdW-DF2 single point on a slab in our DFT code, with a search for lower electronic states, 2 runs (210 to 224 atoms): 276 to 999 s each on 32 vCPUs (AMD EPYC, Intel Xeon).", "r²SCAN+rVV10 single point on a slab in our DFT code, with a search for lower electronic states, 2 runs (210 to 224 atoms): 220 to 265 s each on 32 vCPUs (AMD EPYC, Intel Xeon).", "optB88-vdW single point on a slab in our DFT code, with a search for lower electronic states, 2 runs (210 to 224 atoms): 59 to 66 s each on 32 vCPUs (AMD EPYC).", "RPBE single point on a slab in our DFT code, with a search for lower electronic states, 2 runs (210 to 224 atoms): 43 to 51 s each on 32 vCPUs (AMD EPYC)."]}